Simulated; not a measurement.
{"film": "Ni2Si", "face": "δ-Ni₂Si(100)", "precursor": "Ni(Me-amd)2", "co_reactants": ["Si2H6"], "abbreviations": {"HMe-amd": "N,N'-dimethylacetamidine, C4H10N2", "Me-amd": "N,N'-dimethylacetamidinate, C4H9N2"}, "about": "A calculated cycle of thermal atomic layer deposition (ALD), in growth on one face of the film itself, so it says nothing of nucleation on another material. Its values are calculated, and use a measurement only where they say so. The precursor and the process may never have been tried, and volatility wasn't calculated. * marks an adsorbed species, (g) a gas and (s) a solid. Formulas show which atoms are joined, and no multiple bonds.", "caveat": "In rev-vdW-DF2's tests of this slab with Cl, CO and an adatom, a finer k-mesh than the energies' moved an energy of adsorption by up to 0.007 eV (0.5%), a wider cell (where the site was the same) by 0.009 eV (0.7%), and more held layers by 0.07 eV (5.0%), where the percentages are of those energies' mean size. The film is taken to be this form of the crystal, though it may grow in another, or be amorphous.", "series": ["Thermal ALD on δ-Ni₂Si(100) with Si2H6, in which the metal's precursor changes", "Thermal ALD on δ-Ni₂Si(100) from Ni(Me-amd)2, in which the co-reactant changes", "Thermal ALD from Ni(Me-amd)2 and Si2H6, in which the film or its face changes"], "conditions": "Ni(Me-amd)2 at 10 Pa for 2 s, then Si2H6 at 100 Pa for 10 s, each followed by 5 s in vacuum.", "method": {"slab": "The slab was cut from the crystal at rev-vdW-DF2's lattice (a = 5.016, b = 3.715, c = 7.040 Å), and is 6.9 Å thick, with its lowest 44% of atoms held and Ni outermost. In rev-vdW-DF2 it had the lowest surface energy, by only 1 to 3%, of 57 endings of 9 low-index faces that aren't polar, each in its smallest cell, at chemical potentials midway between those of the film's equilibria with its two neighbouring solids.", "dft": "Plane-wave PAW DFT in our DFT code. Each adsorbed fragment and each step was calculated alone on a slab about 11 to 14 Å wide. Learned potentials proposed poses and paths, and rev-vdW-DF2 gave the structures and the adsorbates' harmonic vibrations. r²SCAN+rVV10, optB88-vdW and RPBE are single points on those. optB88-vdW is close kin to rev-vdW-DF2, so their agreement shows little. RPBE has no dispersion, and can leave a molecule unbound on those structures, which acts as a false barrier to its landing, so its kinetics means little for bulky precursors.", "network": "The steps were listed by rule: the loss of each ligand, the scissions of small fragments, chosen transfers of H and of ligands, and the ways to volatile products. A step outside that list may be faster. A metal complex or silane that any of our cycles doses is taken only in the pose in which it lands, even where a step makes it on the face. Some have a form that is lower by 0.2 to about 2 eV, so such a step can be far too slow. A larger ligand breaks down only by the one or two routes that a rough search with the learned potential PET-MAD found easiest, and takes H in one order. That choice matters: for one Ru precursor, adding other cycles' carbon fragments cut the growth 7 to 600 times, and the precursor's own deposition thousands of times.", "rates": "Harmonic transition-state theory, on the adsorbates' own modes less a saddle's lowest, with those under 50 cm⁻¹ raised to that, and ideal gases with their full entropy. There's no tunnelling, and equivalent paths count once. Diffusion and a molecule's landing in its adsorbed state are assumed to have no barrier. An atom joins or leaves a solid, with no barrier, as a bare adatom. On a flat face a lone one usually lies well above the solid, so the last ligand may leave more easily at a real step or island. A metal atom can also do so with one of the face's O, as at a kink, and in a further run with one halogen. Either can give etching, which may or may not be real. Where DFT's layers of a compound film's own elements, or of Al or Zn, gather into islands, atoms also pass straight between those and the solids, which can speed etching as well as growth, though a step's values are a lone adatom's. Other atoms first have to leave theirs.", "simulation": "Our own mean-field rate equations, with 15 sites a nm² and nothing fitted to measurements, ran from the clean face for up to 100 cycles. Residues can go on building up for thousands, so even a growth that isn't marked as still changing may later fall, or stop. By-products never return, one with a metal, Si or B but no C or H leaves no faster than its vapour pressure in that functional allows (where it isn't also a reactant, and the calculated solids and 100 Pa of O2 can make it up; RPBE's is often many powers of ten above the others', and can give false etching), and the face keeps its structure. In a cycle, residues stay on top and block the face, and a solid that their chemical potentials favour is only noted. The precursor was also run by itself, on the steps that all its cycles on this face share, and once more with its metal's carbides, nitrides, oxides and phosphides free to grow and one atomic layer of the film within reach. Any carbon of its own can also become graphite, with no barrier, in a third such run, and in no other. In those three its own O, and its N except on a nitride, are crowded as its other fragments are. No other solid has a surface of its own, so the model can miss the growth of an oxide that ends a real window. The cycles ended sooner only where they repeated exactly, or were very slow to integrate. Any others are marked as still changing if their deposit varied by over 5% plus 0.005 atoms a nm² in the last 30, unless they swing. A swing's mean can depend on the time steps. The metal and each calculated compound of the film's two elements can grow, with no barrier to nucleation or to mixing, though a bare metal atom reaches a compound only through its pure solid, and one atomic layer of the earlier film can react in each cycle, or in the whole of a reactant's run by itself. Many windows rest on that depth. Si or B that nothing takes up stays adsorbed, so its dose limits itself by assumption. Bare foreign adatoms that are under 1e-20 a site name no solid, unless the face also holds islands of them, or bare carbon chains.", "crowding": "A fragment's binding weakens as in DFT's layers of it, or of one with the same two or more atoms other than H, and steeply beyond the densest, which a small cell can make too sharp for a large ligand. Any other, and NH3, is raised by the layer's spreading pressure times its van der Waals footprint, and if it's volatile by at most its binding. Any attraction in DFT's layers is left out, unless single atoms gather into islands. A gas with a calculated vapour pressure counts as volatile above 1e-4 Pa, a sharp switch that can itself start or stop the growth. Only this cycle's own layers lend their curves, so another cycle on this face may crowd the same fragment differently. A molecule that may lie on top of the layer takes almost no room, so one that evaporates slowly can pile up past a layer. A metal complex's saddle is raised as its reactants are, and any other by the mean of its two sides. There are no hydrogen bonds between unlike species, so NH3 and H2O are hindered too much. In 5678 of our rev-vdW-DF2 calculations of a fragment or a saddle in a layer of another, made after this rule was chosen, the mean rise was 0.52 eV, and 0.80 eV by this rule, whose mean error was 0.50 eV (77% of the rises' mean size). 40% of those layers were of O, CO, Cl or F, and 75% on pure metals. A full layer can jam, since a step's products need their whole size in it, which can give a false lack of growth. Growth can be very sensitive to those sizes: making one residue 7% smaller cut one cycle's a hundredfold, and giving fragments that differ only in H their own sizes, in place of one, moved some onsets by over 200 K, in several functionals alike. The model also assumes that H crowds only H, that bare metal atoms crowd only each other, that a co-reactant's own O, N, halogen, Si, B, Al or Zn species crowd only each other (but for O beside a halide or oxide precursor), and that all the rest crowd each other. In DFT's layers those groups do crowd each other. The assumption stands in for a real layer's defects and for reactions on top of it, so the groups' amounts can add up to more than a real face holds. One further run has a single group. Where a layer was calculated in two cells, and its lone fragment binds more strongly in the wider one than in the narrower, that gain is left out, as is any smaller repulsion."}, "checks_against_measurements": ["This model missed our pass mark against published processes (70% of each outcome right, and temperatures within 50 K, better than guessing their median and 75% in order). So did an earlier version, whose cases guided its changes. It ran at its own doses, on flat faces, and is fitted to no case, but wasn't built blind to any. Growth counted, self-limited or not, at any temperature that the paper tried, unless one foreign solid stayed favoured. The figures are rev-vdW-DF2's. Its new cases are too few for a pass. Of 6 processes that grew the metal, it grew it in 3, but all of those are just old cases with one more dose. In 6 that grew an oxide or a nitride, it grew no metal, but nothing else either. For 7 precursors, its temperatures of decomposition were a mean 219 K from the published ones (42% of the absolute temperature; +162 K with its sign), or 120 K (23%; +40 K) if their carbon can become graphite, against 85 K for guessing their median. Many of the published ones are only upper bounds, and one is disputed. On the old cases, which are no test of the changes, it grew the metal in 19 of the 24 that did (RPBE in 4, and rev-vdW-DF2 in 2 if every adsorbate crowds every other), and wrongly in 3 of the 11 that didn't. It was off by 78 K (16%; +58 K) in 18 lowest reported temperatures of growth, against 47 K for guessing, and by 267 K (50%; +255 K) in 8 of decomposition, or 126 K (24%; +37 K) with graphite, against 86 K. Temperatures outside 50 to 650 °C count as those ends, and without graphite 9 of the 15 precursors didn't decompose below 650 °C. Most of the processes that grew the metal burn the ligands of Ru, Rh or Ir, and none confirms the model's growth from a chloride, or of a silicide or an aluminide.", "Against the tabulated enthalpies of 26 whole reactions of 12 precursors (halides, carbonyls and RuO₄), for each molecule of precursor, the mean absolute error was 1.57 eV (47% of the mean size) in rev-vdW-DF2, 1.59 (47%) in r²SCAN+rVV10, 1.94 (57%) in optB88-vdW and 1.76 (52%) in RPBE. Every one was too far uphill in every method, so the methods' spread doesn't show this error. VASP repeated three of them in all but RPBE, and was a further 0.05 to 0.36 eV uphill (2% to 13% of the error). In rev-vdW-DF2, 93 differences between them of over 0.3 eV (5.1 on average) were 15% off, and 95% had the right sign. So rev-vdW-DF2 missed our pass mark (0.5 eV and 15%). For 3 that burn two precursors' ligands, the mean absolute error was 5.53 eV (8.9% of the mean size) in rev-vdW-DF2, 4.46 (7.1%) in r²SCAN+rVV10, 5.67 (9.1%) in optB88-vdW and 4.88 (7.8%) in RPBE. So rev-vdW-DF2 missed our pass mark (the same).", "Against 15 barriers of small molecules on Ru, Rh, Ir and NiAl, derived from measurements (three are those of functionals that match molecular beams, one of them RPBE), the mean absolute error was 0.41 eV (46% of the mean size) in rev-vdW-DF2, 0.50 (55%) in r²SCAN+rVV10, 0.35 (39%) in optB88-vdW and 0.16 (18%) in RPBE. On average rev-vdW-DF2 put the 7 from the gas 0.56 eV (77%) too low, the 5 splittings on the surface 0.29 eV (31%) too low and the 3 recombinations 0.28 eV (22%) too high. In rev-vdW-DF2, 29 differences between them of over 0.2 eV (0.87 on average) were 58% off, and 86% had the right sign. So rev-vdW-DF2 missed our pass mark (0.2 eV and 25%, with differences under 50% off and 85% right in sign). RPBE met it. Trends between faces are barely tested. No measured case had a halogen, a precursor or a large ligand, or was on Mo or a silicide.", "Against 9 binding energies of H, O and small molecules on Ru, Rh and Ir, derived from measurements, the mean absolute error was 0.33 eV (29% of the mean size) in rev-vdW-DF2, 0.49 (43%) in r²SCAN+rVV10, 0.33 (29%) in optB88-vdW and 0.29 (25%) in RPBE. In rev-vdW-DF2, all of them were too strong. RPBE's error is mostly that of NH₃ and two alkanes, which it binds too weakly or not at all. In rev-vdW-DF2, 7 differences between them of over 0.2 eV (0.61 on average) were 25% off, and 100% had the right sign. So rev-vdW-DF2 missed our pass mark (0.2 eV and 25%, with differences under 50% off and 85% right in sign). Trends between faces are barely tested. No measured case had a halogen, a precursor or a large ligand, or was on Mo or a compound."], "this_network": {"fragments": 63, "steps": {"with a saddle": 92, "with no saddle on their lowest proposed path": 2, "with an estimated top": 1}, "layers": 16}, "how_steps_are_given": "Each functional's list is the reaction energy and the barrier (electronic, in eV), and log10 of the rate constant per second at 200, 300 and 400 °C. All are for the bare face, and count from reactants that lie apart, so crowding changes them. A rate is the constant times each reactant's coverage, and a landing's is for one site at its dose's pressure. The bonds and the prefactor are rev-vdW-DF2's, and the prefactor goes with the electronic barrier at 300 °C. The lists of fastest steps rank only scissions, chosen transfers and desorption, and not additions or most other reverse steps, which may be faster.", "cycle": {"simulation": "rev-vdW-DF2's at 50 °C", "outcome": "unlimited growth", "its mean cycle's balance for each Ni atom, to two figures, without traces but with side reactions, which an endless supply of gas can make huge": "Ni(Me-amd)2(g) + 0.23 Si2H6(g) → 0.21 Ni2Si(s) + 0.14 Ni3Si(s) + 0.1 NiSi(s) + 0.067 Ni(s) + 2 CH3NC(CH3)NCH2(g) + 1.7 H2(g)", "doubt": "For its gases to leave at 50 °C, the model's crowding has to weaken their binding: CH3NC(CH3)NCH2's by at least 1.4 eV. On a real face they may stay, or react in another way.", "route": "One closed route along that cycle's net flows, for one unit of Ni2Si. Others run beside it, so its net reaction needn't be the balance.", "net": {"reaction": "2 Ni(Me-amd)2(g) + 1/2 Si2H6(g) → Ni2Si(s) + 4 CH3NC(CH3)NCH2(g) + 7/2 H2(g)", "electronic energy, and free energy at 200, 300 and 400 °C with each gas at 1 bar, in eV": {"rev-vdW-DF2": [1.8, -2.15, -2.83, -3.51], "r²SCAN+rVV10": [2.44, -1.51, -2.19, -2.88], "optB88-vdW": [2.03, -1.91, -2.59, -3.28], "RPBE": [1.34, -2.61, -3.29, -3.98]}, "agreement": "The functionals agree on the sign at 300 °C, where they differ by up to 1.10 eV, or 40% of its mean size.", "by_other_methods": {"about": "Enthalpy at 298 K, partly from measurement. The gases and the solid's free atoms are in each method, in Gaussians, with rev-vdW-DF2's vibrations. The atoms condense by their elements' measured enthalpies of sublimation (CRC Handbook, 2000), and a compound forms from its elements in rev-vdW-DF2. It has no spin–orbit coupling, whose lowering of a heavy atom would put deposition further downhill. No rate or simulation uses it. Against the tabulated enthalpies of 12 reductions of gaseous halides and oxides by H₂, the mean absolute error was 0.46 eV (20% of the mean size) in ωB97M-V, 0.55 (23%) in ωB97M(2) and 0.35 (15%) in CCSD(T). So ωB97M-V missed our pass mark (0.5 eV and 15%). On the 26 reactions by which the slabs' methods were checked, the mean absolute error was 0.72 eV (21% of the mean size) in ωB97M-V, 0.85 (25%) in ωB97M(2) and 0.32 (9.4%) in CCSD(T). On the 3 that burn ligands, the mean absolute error was 1.68 eV (2.7% of the mean size) in ωB97M-V, 1.68 (2.7%) in ωB97M(2) and 0.32 (2.1%) in CCSD(T) (on the 1 that gave a value). No scored case had Rh or Ir. The double hybrid ωB97M(2) can break down on Ni and Co complexes: it gives 4.0 eV for Ni(CO)4 → Ni + 4 CO, over twice CCSD(T)'s 1.9. No scored case had Co.", "enthalpy_at_25_°C_eV": {"CCSD(T)": 1.7, "ωB97M-V": 0.84, "ωB97M(2)": 2.67}}}, "doses": [{"dose": "Ni(Me-amd)2", "sum": "2 Ni(Me-amd)2(g) → 2 Ni(s) + 4 CH3NC(CH3)NCH2(g) + 2 H2(g)", "steps": [{"step": "Ni(Me-amd)2(g) → Ni(Me-amd)2*", "times": "2", "rev-vdW-DF2": [-4.35, 0.0, 3.7, 3.7, 3.7], "r²SCAN+rVV10": [-4.62, 0.0, 3.7, 3.7, 3.7], "optB88-vdW": [-4.39, 0.0, 3.7, 3.7, 3.7], "RPBE": [-1.92, 0.0, 3.7, 3.7, 3.7]}, {"step": "Ni(Me-amd)2* → Ni(Me-amd)* + Me-amd*", "times": "2", "note": "Its lowest proposed path had no saddle. Any further barrier is the height of a pose on that path over the lowest one.", "rev-vdW-DF2": [-0.32, 0.0, 13.0, 13.1, 13.0], "r²SCAN+rVV10": [-0.47, 0.0, 13.0, 13.1, 13.1], "optB88-vdW": [-0.27, 0.0, 13.0, 13.1, 13.1], "RPBE": [-0.55, 0.0, 13.0, 13.1, 13.1], "log10_prefactor": 13.1}, {"step": "Ni(Me-amd)* → Ni* + Me-amd*", "times": "2", "rev-vdW-DF2": [0.11, 0.4, 8.8, 9.5, 10.0], "r²SCAN+rVV10": [0.2, 0.48, 7.9, 8.8, 9.4], "optB88-vdW": [0.05, 0.36, 9.2, 9.8, 10.3], "RPBE": [0.02, 0.26, 10.3, 10.7, 11.1], "bonds_at_the_saddle": "Ni–N 2.76 Å", "log10_prefactor": 13.0}, {"step": "Me-amd* → CH3NC(CH3)NCH2* + H*", "times": "4", "rev-vdW-DF2": [0.19, 0.84, 5.5, 6.8, 7.8], "r²SCAN+rVV10": [0.16, 0.83, 5.7, 7.0, 7.9], "optB88-vdW": [0.27, 0.96, 4.3, 5.8, 6.9], "RPBE": [0.27, 0.94, 4.5, 6.0, 7.1], "bonds_at_the_saddle": "C–H 1.55 Å", "log10_prefactor": 14.2}, {"step": "CH3NC(CH3)NCH2* → CH3NC(CH3)NCH2(g)", "times": "4", "rev-vdW-DF2": [2.77, 2.77, -9.8, -4.9, -1.4], "r²SCAN+rVV10": [3.11, 3.11, -13.5, -7.9, -4.0], "optB88-vdW": [2.75, 2.75, -9.6, -4.7, -1.3], "RPBE": [1.47, 1.47, 4.0, 6.5, 8.3], "log10_prefactor": 19.4}, {"step": "2 H* → H2*", "times": "2", "rev-vdW-DF2": [-0.04, 0.4, 9.3, 10.1, 10.7], "r²SCAN+rVV10": [-0.05, 0.37, 9.7, 10.4, 10.9], "optB88-vdW": [-0.09, 0.4, 9.4, 10.2, 10.7], "RPBE": [-0.01, 0.47, 8.7, 9.6, 10.2], "bonds_at_the_saddle": "H–H 1.59 Å", "log10_prefactor": 13.7}, {"step": "H2* → H2(g)", "times": "2", "rev-vdW-DF2": [0.58, 0.58, 9.0, 9.9, 10.6], "r²SCAN+rVV10": [0.73, 0.73, 7.4, 8.6, 9.5], "optB88-vdW": [0.52, 0.52, 9.7, 10.5, 11.1], "RPBE": [0.37, 0.37, 11.2, 11.7, 12.1], "log10_prefactor": 15.0}, {"step": "Ni* → Ni(s)", "times": "2", "reaction_energy_eV": {"rev-vdW-DF2": -0.06, "r²SCAN+rVV10": -0.2, "optB88-vdW": -0.02, "RPBE": 0.08}}]}, {"dose": "Si2H6", "sum": "2 Ni(s) + 1/2 Si2H6(g) → Ni2Si(s) + 3/2 H2(g)", "steps": [{"step": "Si2H6(g) → Si2H6*", "times": "1/2", "rev-vdW-DF2": [-3.0, 0.0, 5.0, 5.0, 4.9], "r²SCAN+rVV10": [-3.45, 0.0, 5.0, 5.0, 4.9], "optB88-vdW": [-2.71, 0.0, 5.0, 5.0, 4.9], "RPBE": [-2.06, 0.0, 5.0, 5.0, 4.9]}, {"step": "Si2H6* → SiH3SiH2* + H*, with no saddle by assumption", "times": "1/2", "note": "Many starts of Si2H6* fell apart as they relaxed on the learned potential PET-MAD, so the simulation lets it split and rejoin with no saddle, beside any path that has one. DFT didn't test that.", "reaction_energy_eV": {"rev-vdW-DF2": -0.13, "r²SCAN+rVV10": -0.14, "optB88-vdW": -0.1, "RPBE": -0.1}}, {"step": "SiH3SiH2* → SiH2* + SiH3*", "times": "1/2", "rev-vdW-DF2": [-0.35, 0.37, 9.0, 9.6, 10.0], "r²SCAN+rVV10": [-0.5, 0.41, 8.6, 9.3, 9.7], "optB88-vdW": [-0.21, 0.39, 8.8, 9.4, 9.9], "RPBE": [-0.21, 0.42, 8.4, 9.1, 9.6], "bonds_at_the_saddle": "Si–Si 3.44 Å", "log10_prefactor": 12.9}, {"step": "SiH3* → SiH2* + H*", "times": "1/2", "rev-vdW-DF2": [0.37, 0.37, 9.9, 10.5, 11.0], "r²SCAN+rVV10": [0.43, 0.43, 9.4, 10.1, 10.7], "optB88-vdW": [0.39, 0.41, 9.6, 10.3, 10.8], "RPBE": [0.35, 0.37, 9.9, 10.5, 11.0], "bonds_at_the_saddle": "Si–H 2.37 Å", "log10_prefactor": 13.8}, {"step": "SiH2* → SiH* + H*", "rev-vdW-DF2": [0.03, 0.34, 10.3, 10.8, 11.2], "r²SCAN+rVV10": [0.02, 0.41, 9.5, 10.2, 10.7], "optB88-vdW": [0.06, 0.37, 9.9, 10.5, 10.9], "RPBE": [-0.06, 0.3, 10.6, 11.1, 11.5], "bonds_at_the_saddle": "Si–H 2.30 Å", "log10_prefactor": 13.8}, {"step": "SiH* → Si* + H*", "rev-vdW-DF2": [-0.02, 0.22, 11.4, 11.7, 12.0], "r²SCAN+rVV10": [0.17, 0.29, 10.7, 11.1, 11.5], "optB88-vdW": [0.01, 0.29, 10.7, 11.2, 11.5], "RPBE": [-0.05, 0.37, 9.9, 10.5, 10.9], "bonds_at_the_saddle": "Si–H 1.91 Å", "log10_prefactor": 13.7}, {"step": "2 H* → H2*", "times": "3/2", "values": "as above"}, {"step": "H2* → H2(g)", "times": "3/2", "values": "as above"}, {"step": "1/2 Ni(s) + Si* → 1/2 NiSi2(s)", "times": "4", "reaction_energy_eV": {"rev-vdW-DF2": -0.05, "r²SCAN+rVV10": -0.16, "optB88-vdW": -0.03, "RPBE": 0.04}}, {"step": "2/3 NiSi2(s) → 1/3 Ni2Si(s) + Si*", "times": "3", "reaction_energy_eV": {"rev-vdW-DF2": -0.32, "r²SCAN+rVV10": -0.2, "optB88-vdW": -0.32, "RPBE": -0.39}}]}]}, "competing_reactions": {"fastest_steps_of_each_reactant_and_ligand": {"Ni(Me-amd)2*": [{"step": "Ni(Me-amd)2* → Ni(Me-amd)* + Me-amd*", "values": "as above"}, {"step": "Ni(Me-amd)2* → Ni(CH3NC(CH3)NCH2)(Me-amd)* + H*", "rev-vdW-DF2": [0.15, 0.77, 5.9, 7.1, 7.9], "r²SCAN+rVV10": [-0.01, 0.77, 5.9, 7.1, 8.0], "optB88-vdW": [0.25, 0.86, 4.9, 6.3, 7.3], "RPBE": [0.19, 0.98, 3.6, 5.2, 6.3], "bonds_at_the_saddle": "C–H 1.74 Å", "log10_prefactor": 13.9}, {"step": "Ni(Me-amd)2* + H* → Ni(Me-amd)* + HMe-amd*", "note": "Its top is the highest of several saddles.", "rev-vdW-DF2": [-0.4, 0.89, 4.0, 5.6, 6.8], "r²SCAN+rVV10": [-0.53, 0.89, 4.0, 5.6, 6.8], "optB88-vdW": [-0.36, 0.88, 4.1, 5.7, 6.8], "RPBE": [-0.63, 0.76, 5.4, 6.7, 7.7], "bonds_at_the_saddle": "Ni–N 1.96 Å, N–H 1.43 Å", "log10_prefactor": 13.5}, {"step": "Ni(Me-amd)2* → Ni(Me-amd)2(g)", "rev-vdW-DF2": [4.35, 4.35, -24.0, -16.1, -10.6], "r²SCAN+rVV10": [4.62, 4.62, -26.9, -18.5, -12.6], "optB88-vdW": [4.39, 4.39, -24.4, -16.4, -10.8], "RPBE": [1.92, 1.92, 2.0, 5.3, 7.7], "log10_prefactor": 22.2}], "Si2H6*": [{"step": "Si2H6* → SiH3SiH2* + H*", "rev-vdW-DF2": [-0.13, 0.02, 13.0, 13.1, 13.1], "r²SCAN+rVV10": [-0.14, 0.01, 13.0, 13.1, 13.1], "optB88-vdW": [-0.1, 0.04, 12.9, 12.9, 13.0], "RPBE": [-0.1, 0.03, 12.9, 13.0, 13.0], "bonds_at_the_saddle": "Si–H 2.08 Å", "log10_prefactor": 13.3}, {"step": "Si2H6* → 2 SiH3*", "rev-vdW-DF2": [-0.85, 0.8, 4.6, 6.2, 7.4], "r²SCAN+rVV10": [-1.06, 0.95, 2.9, 4.8, 6.2], "optB88-vdW": [-0.7, 0.67, 5.9, 7.3, 8.3], "RPBE": [-0.66, 0.83, 4.2, 5.9, 7.1], "bonds_at_the_saddle": "Si–Si 3.29 Å", "log10_prefactor": 13.2}, {"step": "Si2H6* → Si2H6(g)", "rev-vdW-DF2": [3.0, 3.0, -14.2, -8.6, -4.7], "r²SCAN+rVV10": [3.45, 3.45, -19.0, -12.5, -8.0], "optB88-vdW": [2.71, 2.71, -11.1, -6.0, -2.5], "RPBE": [2.06, 2.06, -4.2, -0.3, 2.4], "log10_prefactor": 17.8}], "Me-amd*": [{"step": "Me-amd* → CH3NC(CH3)NCH2* + H*", "values": "as above"}]}, "the_precursor_alone": {"about": "One dose and purge of the precursor on the clean face at 400 °C, in rev-vdW-DF2's simulation.", "gases_given_off_less_taken_up_per_nm2": {"H2(g)": 240000, "CH3NC(CH3)NCH2(g)": 210000, "Ni(Me-amd)2(g)": -130000, "HCN(g)": 110000, "C2H2(g)": 53000, "C2H4(g)": 2600, "HMe-amd(g)": 32}, "left_on_each_nm2": {"C2*": 3.9, "Ni*": 3.9}, "one_of_its_routes": "Ni(Me-amd)2(g) → Ni(s) + 2 CH3NC(CH3)NCH2(g) + H2(g)", "steps": [{"step": "Ni(Me-amd)2(g) → Ni(Me-amd)2*", "values": "as above"}, {"step": "Ni(Me-amd)2* → Ni(Me-amd)* + Me-amd*", "values": "as above"}, {"step": "Ni(Me-amd)* → Ni* + Me-amd*", "values": "as above"}, {"step": "Me-amd* → CH3NC(CH3)NCH2* + H*", "times": "2", "values": "as above"}, {"step": "CH3NC(CH3)NCH2* → CH3NC(CH3)NCH2(g)", "times": "2", "values": "as above"}, {"step": "2 H* → H2*", "values": "as above"}, {"step": "H2* → H2(g)", "values": "as above"}, {"step": "Ni* → Ni(s)", "values": "as above"}]}, "by_thermodynamics": {"about": "Each reactant's most favourable overall reaction by itself or with the film, whatever its rate, among the calculated solids and this network's gases, by rev-vdW-DF2's free energy at 300 °C.", "Ni(Me-amd)2": {"reaction": "15 Ni2Si(s) + Ni(Me-amd)2(g) → Ni31Si12(s) + Si3N4(s) + 7/2 C(s) + 9/2 CH4(g)", "electronic energy, and free energy at 200, 300 and 400 °C with each gas at 1 bar, in eV": {"rev-vdW-DF2": [-8.43, -10.27, -10.58, -10.87], "r²SCAN+rVV10": [-9.16, -11.0, -11.3, -11.6], "optB88-vdW": [-9.36, -11.19, -11.5, -11.8], "RPBE": [-7.14, -8.97, -9.28, -9.58]}, "agreement": "The functionals agree on the sign at 300 °C, where they differ by up to 2.22 eV, or 21% of its mean size."}, "Si2H6": {"reaction": "2 Ni2Si(s) + Si2H6(g) → 4 NiSi(s) + 3 H2(g)", "electronic energy, and free energy at 200, 300 and 400 °C with each gas at 1 bar, in eV": {"rev-vdW-DF2": [-1.3, -2.25, -2.41, -2.59], "r²SCAN+rVV10": [-1.14, -2.08, -2.25, -2.43], "optB88-vdW": [-1.09, -2.03, -2.2, -2.38], "RPBE": [-0.76, -1.7, -1.87, -2.04]}, "agreement": "The functionals agree on the sign at 300 °C, where they differ by up to 0.54 eV, or 25% of its mean size."}}, "decomposition_in_the_gas": {"method": "Single points in Gaussian bases in our DFT code, on PBE0-D3(BJ) structures, for the single steps that a search with the learned potential OrbMol-v2 found likeliest. Saddles have transition-state theory's rates, and bonds that break without one a ceiling, from rejoining at every collision. The rates are for 10 Pa of the vapour in 100 Pa of N2, and are forward ones alone, so less is lost where the products rejoin. Surfaces, chains and routes of several steps aren't counted, and can be far faster. Against 5 measured rates of silanes' and aluminium alkyls' eliminations at high pressure, the rates were off by a mean factor of 18.1 in ωB97M-V, 19.8 in PBE0-D3(BJ) and 86.0 in r²SCAN-D4. As free-energy barriers, in ωB97M-V, 8 differences between them of over 0.2 eV (0.68 on average) were 29% off, and 100% had the right sign. So ωB97M-V missed our pass mark (tenfold, with differences under 50% off and 85% right in sign). No transition metal's rate was checked, nor the slowing at low pressure. These rates aren't in the simulation.", "Ni(Me-amd)2": {"fastest_at_400_°C": "Ni(Me-amd)2 → NiH(Me-amd) + CH3NC(CH3)NCH2", "doubts": ["Some of these results are doubtful; see the notes after them."], "log10 of a ceiling on the calculated channels' forward rate per second at 200, 300 and 400 °C": {"ωB97M-V": [-7.4, -2.3, 1.3], "PBE0-D3(BJ)": [-8.8, -3.4, 0.4], "r²SCAN-D4": [-7.5, -3.5, -0.3], "ωB97M(2)": [-10.5, -4.7, -1.8], "CCSD(T)": [-9.3, -5.1, -1.8]}, "notes_on_the_results": {"doubts": ["The fastest channel, Ni(Me-amd)2 → NiH(Me-amd) + CH3NC(CH3)NCH2, needs a change of spin, so its real rate may be lower by many powers of ten.", "ωB97M-V's energy of Ni(Me-amd)2 → NiH(Me-amd) + CH3NC(CH3)NCH2 is 43 kJ/mol below CCSD(T)'s 326 (both electronic), so the main value is unsure.", "The energy of Ni(Me-amd)2 → NiH(Me-amd) + CH3NC(CH3)NCH2 by ωB97M(2) lies 43 kJ/mol outside the other functionals' 283 to 305 (all electronic). Either side may be wrong."]}}, "Si2H6": {"fastest_at_400_°C": "Si2H6 → SiH4 + SiH2", "doubts": ["Some of these results are doubtful; see the notes after them."], "log10 of the calculated channels' forward rate per second at 200, 300 and 400 °C": {"ωB97M-V": [-7.6, -3.8, -1.2], "PBE0-D3(BJ)": [-9.8, -5.4, -2.5], "r²SCAN-D4": [-9.9, -5.5, -2.6], "ωB97M(2)": [-8.0, -4.1, -1.5], "CCSD(T)": [-8.0, -4.1, -1.5]}, "notes_on_the_results": {"doubts": ["This molecule is one of the check's. At 327 °C and high pressure, ωB97M-V's rate for single molecules is 25 times too fast."]}}}}, "simulated_growth": {"about": "Simulated every 25 °C. Growth is the metal's atoms a nm² in the last cycle, and counts from 0.15. It's unlimited, as in chemical vapour deposition, if it's over 30 or if a dose of the precursor by itself still deposits over a quarter as much after 200 to 1,900 s of it, on the shared steps, which lack any traps or routes that this cycle's add. That deposit may then still be changing, by tenfold or more. What one reactant deposits otherwise is named at about that share, and etching is a net loss of the metal. Such rates assume an endless supply of gas. Self-limited growth needn't be saturated, since the cycle may clear the residues that stop a reactant by itself. A window is where growth is self-limited, the metal's share of the deposit is within 9 at.% of the film's, the precursor doesn't go on depositing with its residues, and no foreign solid is named. One is named only if it's favoured at the end of every dose (in unlimited growth, of the precursor's), among the elements and the incomplete set of compounds, nearly all binary, that were calculated. The face also has to hold over one atom a nm² of each of its foreign elements, even if only in whole ligands, so a solid may be favoured within a window too. Of several, the one that gains most for each of its atoms is named, though another may be more stable. Where the cycles swing, and no solid passes that test in all of them, one that passes it in over half of them is named. All four functionals put every checked deposition from a halide, a carbonyl or RuO4 too far uphill, by about half of its enthalpy's mean size, so a lack of growth, or etching, may be false even where they agree.", "doubt": "Any metal from the precursor by itself grows at this compound face's rates, though it would soon cover the face, so such growth may be false. As the precursor lands, a ligand already lets go of much of its hold on the metal, so its binding includes that, and its first barriers aren't those of the whole molecule. Whether a search finds such a form is partly chance, and can make similar precursors' binding differ by over 2 eV. The precursor's carbon has no sink in the model's main runs, so any that stays shuts the face, and limits the growth by assumption. A lack of deposition by the precursor alone, or a window's upper end, is therefore no sign that it's stable. In the other limit, if its carbon can also become graphite with no barrier, which may be too easy, the precursor alone first goes on depositing at 50 °C in rev-vdW-DF2. Only bare C atoms and chains become graphite, so any other fragments can jam the face, and delay that by over 100 K. At 100 to 125 °C in rev-vdW-DF2; 150 °C in r²SCAN+rVV10 the cycles don't settle, but swing, and their mean is given. Such swings need the model's uniform layer, and may not be real. In rev-vdW-DF2 at 125 to 150 °C a dose converts or removes nearly all of the main solid in the one layer within reach, so with a deeper reach it might go on. Near or below the simulated amounts of Si*, DFT's layers rebuild the face or react, so their saturation is unsure, and a real face may go on reacting.", "rev-vdW-DF2": {"outcomes": {"50 to 75 °C": "unlimited growth", "100 °C": "unlimited growth, with solid Si3N4 favoured", "125 °C": "unlimited growth, with solid Si3N4 favoured; a dose converts or removes nearly all of the main solid within reach, so the amounts may depend on that assumed depth", "150 °C": "unlimited growth, off the film's composition, with solid Si3N4 favoured; a dose converts or removes nearly all of the main solid within reach, so the amounts may depend on that assumed depth", "175 °C": "unlimited growth, off the film's composition, with solid Si3N4 favoured", "200 to 650 °C": "unlimited growth, off the film's composition, with solid C favoured"}, "°C": [100, 150, 200, 250, 300, 350, 400], "Ni in a cycle": [1000, 38000, 160000, 150000, 140000, 140000, 130000], "Si in a cycle": [670, 29000, 310000, 300000, 290000, 280000, 270000], "Ni from the precursor alone, with no sink for its carbon": [930, 21000, 160000, 150000, 140000, 140000, 130000], "Ni from the precursor alone, if its residues can form solids, and its carbon graphite, with no barrier": [930, 38000, 160000, 150000, 140000, 140000, 130000], "where_the_layer_swings_from_cycle_to_cycle_so_that_the_last_ones'_mean_is_given": "50 to 125 °C", "C left in broken ligands by its first dose": [17, 12, 8.3, 8.5, 8.1, 7.8, 7.8]}, "r²SCAN+rVV10": {"outcomes": {"50 to 100 °C": "unlimited growth, off the film's composition", "125 °C": "unlimited growth, off the film's composition, with solid Si3N4 favoured", "150 °C": "unlimited growth, with solid Si3N4 favoured; a dose converts or removes nearly all of the main solid within reach, so the amounts may depend on that assumed depth", "175 °C": "unlimited growth, off the film's composition, with solid Si3N4 favoured; a dose converts or removes nearly all of the main solid within reach, so the amounts may depend on that assumed depth", "200 °C": "unlimited growth, off the film's composition, with solid Si3N4 favoured", "225 to 650 °C": "unlimited growth, off the film's composition, with solid C favoured"}, "°C": [100, 150, 200, 250, 300, 350, 400], "Ni in a cycle": [12, 800, 15000, 86000, 130000, 130000, 130000], "Si in a cycle": [15, 520, 14000, 110000, 260000, 260000, 270000], "Ni from the precursor alone, with no sink for its carbon": [56, 170, 15000, 86000, 130000, 130000, 130000], "Ni from the precursor alone, if its residues can form solids, and its carbon graphite, with no barrier": [56, 280, 15000, 86000, 130000, 130000, 130000], "still_changing_in_the_last_cycle": "100 °C", "where_the_layer_swings_from_cycle_to_cycle_so_that_the_last_ones'_mean_is_given": "150 °C", "C left in broken ligands by its first dose": [16, 12, 8.1, 8.1, 8.8, 8.9, 8.5]}, "optB88-vdW": {"outcomes": {"50 to 100 °C": "unlimited growth, off the film's composition", "125 to 150 °C": "unlimited growth, off the film's composition, with solid Si3N4 favoured", "175 to 650 °C": "unlimited growth, off the film's composition, with solid C favoured"}, "°C": [100, 150, 200, 250, 300, 350, 400], "Ni in a cycle": [500, 8400, 76000, 150000, 140000, 140000, 130000], "Si in a cycle": [1000, 17000, 150000, 300000, 290000, 280000, 270000], "Ni from the precursor alone, with no sink for its carbon": [500, 8400, 76000, 150000, 140000, 140000, 130000], "Ni from the precursor alone, if its residues can form solids, and its carbon graphite, with no barrier": [500, 8400, 76000, 150000, 140000, 140000, 130000], "C left in broken ligands by its first dose": [18, 11, 5.0, 5.0, 4.6, 4.5, 4.6]}, "RPBE": {"outcomes": {"50 °C": "unlimited growth", "75 to 225 °C": "unlimited growth, off the film's composition", "250 to 275 °C": "unlimited growth, off the film's composition, with solid C favoured", "300 to 650 °C": "unlimited growth, off the film's composition"}, "°C": [100, 150, 200, 250, 300, 350, 400], "Ni in a cycle": [1900, 28000, 160000, 150000, 140000, 140000, 130000], "Si in a cycle": [1900, 44000, 320000, 300000, 290000, 280000, 270000], "Ni from the precursor alone, with no sink for its carbon": [1900, 28000, 160000, 150000, 140000, 140000, 130000], "Ni from the precursor alone, if its residues can form solids, and its carbon graphite, with no barrier": [1900, 28000, 160000, 150000, 140000, 140000, 130000], "C left in broken ligands by its first dose": [0.17, 0, 0, 0, 0, 0, 0]}, "rev-vdW-DF2, if every adsorbate crowds every other": {"50 to 650 °C": "no growth of Ni2Si"}}, "one_simulated_cycle": {"about": "The mean of the last 32 of the 100 cycles, which swing, of rev-vdW-DF2's simulation at 50 °C, on each nm². Only the largest amounts are given.", "doses": [{"dose": "Ni(Me-amd)2", "gases_given_off_less_taken_up": {"CH3NC(CH3)NCH2(g)": 170, "Ni(Me-amd)2(g)": -84, "H2(g)": 83, "HMe-amd(g)": 0.018}, "left_after_its_purge": {"CH3NC(CH3)NCH2*": 4.0, "Ni*": 2.0, "SiN(C(CH3)(NCH3))(CH3)*": 1.5}, "change_in_solids": {"Ni(s)": 77, "Ni2Si(s)": 2.7, "NiSi(s)": -0.91, "Ni3Si(s)": 0.14, "Ni31Si12(s)": 0.032}}, {"dose": "Si2H6", "gases_given_off_less_taken_up": {"H2(g)": 57, "Si2H6(g)": -19, "CH3NC(CH3)NCH2(g)": 1.5}, "left_after_its_purge": {"CH3NC(CH3)NCH2*": 3.9, "Si*": 3.8, "Ni*": 0.99}, "change_in_solids": {"Ni(s)": -71, "Ni2Si(s)": 15, "Ni3Si(s)": 11, "NiSi(s)": 9.4, "Ni3Si2(s)": 0.089}}]}, "simulated_window_up_to_400_°C": {"rev-vdW-DF2": "none", "r²SCAN+rVV10": "none", "optB88-vdW": "none", "RPBE": "none", "agreement": "No functional has one.", "rev-vdW-DF2, if every adsorbate crowds every other": "none"}}